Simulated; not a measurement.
{"formula": "Mn5Pd6Zn", "space_group": "Immm", "property": "Bader charges", "method": {"name": "r²SCAN, with Bader's analysis of the density", "program": "our DFT code", "known_error": "In our tests on over 100 crystals, our DFT code's and VASP's mean charges of an element differed by 0.01 e in the median, and by about 0.3 e at most, in perchlorates, where our DFT code's match a calculation with all the electrons."}, "notes": ["Sites are numbered by element in the order of the structure's list, and are given only where an element's atoms differ by 0.05 e or more.", "A Bader charge is not an oxidation state: in a salt it's usually smaller, and in an alloy it also counts how the atoms share the space.", "Our own script averages the atoms' charges, and gives any maximum of the density on a bond between two like atoms of a non-metal or metalloid to those atoms.", "Electrons between the atoms, as in an electride, count as an atom's unless the density has a maximum there.", "The remaining notes are on the crystal's structure and ground state.", "r²SCAN can give a metal moments that are too large, or that the real one lacks, and can choose the wrong order.", "r²SCAN's large moments on Mn made several metals' volumes over 5% too large in our tests."], "values": {"mean_charges_e": {"Mn": 0.8, "Pd": -0.72, "Zn": 0.35}, "charges_of_unlike_sites_e": {"Mn1": 0.77, "Mn2": 0.83, "Mn3": 0.78}, "mean_basin_volumes_Å3": {"Mn": 11.4, "Pd": 17.7, "Zn": 11.9}}, "structure": {"cell": {"a": 4.046, "b": 7.132, "c": 12.141}, "sites": [["Mn", "2a", 0, 0, 0], ["Mn", "4i", 0, 0, 0.3291], ["Mn", "4j", 0.5, 0, 0.164], ["Pd", "4h", 0, 0.2433, 0.5], ["Pd", "8l", 0, 0.2535, 0.1661], ["Zn", "2d", 0.5, 0, 0.5]], "relaxed_in": "r²SCAN", "starting_structure": "a calculated one from the Alexandria database"}, "ground_state": {"method": "r²SCAN", "program": "our DFT code", "energy_above_hull_meV_per_atom": 5, "magnetic_order": "antiferromagnetic"}, "run_times": {"this_property": ["Our DFT code, r²SCAN single point with Bader charges (24 atoms, 240 k-points, spin-polarised): 79 s on 16 vCPUs (Intel Xeon)."]}}